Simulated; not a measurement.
{"formula": "Pb2CuUSe5", "space_group": "Cmc2_1", "property": "magnetic ground state among collinear orders", "method": {"name": "r²SCAN+rVV10", "program": "dft", "known_error": "On compounds of Ce, Yb and the actinides in our tests, it told rightly whether a magnet has a net moment or is an antiferromagnet in 29 of 41, and gave moments to 30 of 43 that have no magnetic order. Its competing phases and elements may have used any of our builds. Put on one zero, their energies agreed within 0.13 meV per atom in nine of ten, but about one magnetic run in fifty ended in another state."}, "notes": ["The moments are spins alone, and a site's is that within a sphere whose radius is about 0.4 of its atom's shortest bond.", "A label such as Se1 counts that element's sites, in the structure's order.", "The values with spin–orbit coupling rest on a further run, with no atom moved and the spins started along c. All the others leave it out. A small change in an actinide's spin doesn't show that the coupling matters little.", "A partly filled 5f shell has several states in r²SCAN, and a calculation can end in one that is up to 0.1 eV per atom above the lowest, with another gap and another ranking of the magnetic orders.", "The moments on uranium are the spins alone, without the orbital moment, which opposes the spin and is usually as large or larger. The real moments on uranium, and their order, may be quite different, or they may vanish.", "r²SCAN puts the filled 5f levels of uranium too high and the empty ones too low, so the real gap may be much wider than r²SCAN's."], "caution": "Some of these results are doubtful; see the notes after them.", "structure": {"cell": {"a": 4.122, "b": 17.957, "c": 12.727}, "sites": [["Pb", "4a", 0, 0.1028, 0], ["Pb", "4a", 0, 0.1024, 0.3589], ["Cu", "4a", 0, 0.4262, 0.1501], ["U", "4a", 0, 0.2067, 0.7247], ["Se", "4a", 0, 0.0561, 0.75], ["Se", "4a", 0, 0.2783, 0.3712], ["Se", "4a", 0, 0.3011, 0.081], ["Se", "4a", 0, 0.3599, 0.6992], ["Se", "4a", 0, 0.4923, 0.9859]], "relaxed_in": "r²SCAN+rVV10", "starting_structure": "a calculated one from the Alexandria database"}, "values": {"magnetic_order": "antiferromagnetic", "kind_of_order_is_decided_in_this_method": true, "net_moment_μB_per_formula_unit": 0.0, "site_moments_μB": {"U": [1.42, -1.42], "Se1": [0.06, -0.06], "Se4": [0.06, -0.06]}, "with_spin_orbit": {"sizes_of_spin_moments_μB": {"U": 1.26}}, "without_it_on_the_same_k_points": {"sizes_of_spin_moments_μB": {"U": 1.42}}, "list_of_orders": [{"order": "the ground state's order (spins opposed in all of the U–U pairs at 4.13 Å, half at 6.87 Å and half at 9.21 Å)", "energy_meV_per_magnetic_atom": -15.1}, {"order": "spins opposed in none of the U–U pairs at 4.13 Å, all at 6.87 Å and none at 9.21 Å", "energy_meV_per_magnetic_atom": -1.5}, {"order": "spins opposed in none of the U–U pairs at 4.13 Å, all at 6.87 Å and all at 9.21 Å", "energy_meV_per_magnetic_atom": -0.9}, {"order": "spins opposed in none of the U–U pairs at 4.13 Å, half at 6.87 Å and none at 9.21 Å", "energy_meV_per_magnetic_atom": -0.8}, {"order": "parallel spins", "energy_meV_per_magnetic_atom": 0}]}, "ground_state": {"method": "r²SCAN+rVV10", "program": "dft", "energy_above_hull_meV_per_atom": 22}, "notes_on_the_results": {"notes": ["By their coarse meshes of k-points, the list's energies can be several meV off.", "Spins are opposed in all of the U–U pairs at 4.12 Å. The spins form (110) layers 1.7 to 2.4 Å apart, two up and two down.", "This is the lowest state found from eight collinear starts. The list's distances and energies, per U, are from rougher runs with fewer k-points, on the structure relaxed from parallel spins. With the two compared states relaxed and with the full k-points, this state lies 15.2 meV per U below parallel spins. The list leaves out further states, from −0.3 up. In the list, the state at 0 is a metal.", "The ground state's band edges weren't searched for again with spin–orbit coupling, so its gap with that may be too wide."]}}